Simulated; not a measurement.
{"formula": "NbN", "space_group": "P-6m2", "property": "dilute substitutional solute", "of": {"solute": "Se"}, "method": {"name": "r²SCAN supercell, relaxed in a fixed cell and corrected for its strain", "program": "dft", "known_error": "In pure non-magnetic metals, plain r²SCAN missed 22 measured heats of solution by 0.13 eV on average and up to 0.5, 32 changes of volume by 0.6 Å³ and up to 3.8, with transition metals' the worst, and 18 bindings with a vacancy by 0.07 eV and up to 0.2, and all three heats at saturation were 0.3 to 0.7 eV too high; no compound was checked."}, "notes": ["One atom of Se took the place of one of N or Nb in a supercell of 64 atoms that repeats every 9.7 Å, and the atoms were relaxed in the fixed cell. Each of two unlike sites was calculated.", "No site between the atoms was calculated. Each relaxation kept its starting symmetry, so a lower form with less would have been missed. Zero-point motion and the entropy of vibrations are left out.", "The remaining notes are on the crystal's structure and ground state.", "A real form can lie above another if it is made at high pressure or temperature. DFT can also misrank two forms, as r²SCAN puts rutile above anatase, and hcp Co above bcc."], "caution": "Some of these results are doubtful; see the notes after them.", "structure": {"cell": {"a": 2.953, "c": 2.877}, "sites": [["Nb", "1a", 0, 0, 0], ["N", "1d", "1/3", "2/3", 0.5]], "relaxed_in": "r²SCAN", "starting_structure": "a calculated one from the Materials Project"}, "values": {"replaces": "N", "heat_of_solution_from_its_element_eV": 2.47, "chemical_potential_of_the_replaced_atom_for_that_heat_from_its_element_eV": -2.17, "heat_of_solution_at_saturation_eV": 3.9, "change_of_volume_Å3_per_solute_atom": 13.9}, "ground_state": {"method": "r²SCAN", "program": "dft", "energy_above_hull_meV_per_atom": 6, "magnetic_order": "none"}, "notes_on_the_results": {"notes": ["Its heat of solution on N is 2.47 eV, counted from trigonal Se (space group P3_121). That is for the growth of the host that favours the solute most, with a chemical potential, counted from the element at 0 K, of −2.17 eV for N, in equilibrium with solid Nb₂N from the Materials Project. It would be 4.67 eV on Nb, in the growth that favours each. So those differences aren't site preferences. In a growth in which the host is poorest in N, the Se prefers the site of N to that of Nb by 3.34 eV. In a growth in which the host is poorest in Nb, the Se prefers the site of N to that of Nb by 1.06 eV. At saturation the heat on N is 3.90 eV, with chemical potentials, counted from the elements at 0 K, of −1.43 eV for Se and −2.17 eV for N, in equilibrium with solid Nb₂N from the Materials Project and solid Nb₃Se₄ from the Materials Project. The higher that is, the less dissolves.", "Relaxing moves the nearest atoms: 6 Nb by 0.15 Å outwards on average. By the cell's stress and the host's bulk modulus, each atom of Se would swell the crystal by 13.9 Å³, or 128% of a mean atom's volume. For the fixed cell's strain, 0.19 eV has been taken off its energy there. For so large a misfit, larger cells changed the heats by up to 0.2 eV in our tests. No moment was put on the solute.", "The remaining notes are on the crystal's structure and ground state.", "The crystal lies 6 meV per atom above another structure of this formula, one built by analogy with a form of TaN, in space group P-62m."]}, "run_times": {"this_property": ["Choice of a supercell: 4 s on 16 vCPUs (AMD EPYC).", "r²SCAN single point, 4 runs: from 8 s (2 atoms, 6,912 k-points) to 2.2 min (64 atoms, 3×3×3 k-mesh, spin-polarised) on 4 vCPUs, summing to 2.8 min.", "r²SCAN single point, 3 runs (64 atoms): from 86 s (3×3×3 k-mesh, spin-polarised) to 5.1 min (6×6×6 k-mesh, spin-polarised) on 16 vCPUs (AMD EPYC), summing to 8.0 min.", "r²SCAN relaxation in a fixed cell, 3 runs (64 atoms, 3×3×3 k-mesh): from 44 s (4 steps) to 85 s (spin-polarised, 2 steps) on 16 vCPUs (AMD EPYC), summing to 3.2 min.", "r²SCAN relaxation in a fixed cell, 2 runs (64 atoms, 3×3×3 k-mesh): 75 s (6 steps) and 2.0 min (4 steps) on 4 vCPUs.", "Together these used 3.4 vCPU-hours.", "Its runs, timed or not, include those on the perfect crystal, but not any shared ones behind its elements' energies and its competing phases."]}}